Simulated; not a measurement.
{"formula": "ThPa2O6", "space_group": "P-3m1", "property": "relaxed structure and formation energy", "method": {"name": "r²SCAN", "program": "dft", "known_error": "On compounds of Pa to Cm in our tests, with or without rVV10, it missed over 50 measured formation enthalpies by 0.07 to 0.08 eV per atom and 147 volumes by 2.2% on average. Its competing phases and elements may have used any of our builds. Put on one zero, their energies agreed within 0.13 meV per atom in nine of ten, but about one magnetic run in fifty ended in another state."}, "notes": ["A learned potential took the relaxation's first steps, and DFT finished it. No distortion of lower symmetry was looked for, except any that an order of spins or orbitals brings, so the crystal may be unstable against one.", "The values with spin–orbit coupling rest on a further run, with no atom moved and the spins started along c. All the others leave it out. With Pa to Cm we haven't tested the coupling's effect on the formation energy against measurement, and it can differ much between functionals and between programs.", "The hull is built from a list of measured and predicted phases of these elements, in the same method. Most of those were relaxed by a learned potential and then loosely by DFT, which in a few left the potential's cell as it was.", "In our tests the cohesive energies of Th to Cm missed by up to 1 eV per atom.", "The states at the Fermi level are averaged over about 0.1 eV.", "A label such as O1 counts that element's sites, in the structure's order.", "The formation energy is relative to fcc Th, tetragonal Pa and O₂ molecules.", "Our list of phases has no other structure of this formula, so none was compared.", "Few compounds of Pa have been made, so a missing competing phase is likelier than usual.", "A partly filled 5f shell has several states in r²SCAN, and a calculation can end in one that is up to 0.1 eV per atom above the lowest, with another gap and another ranking of the magnetic orders.", "The moments on protactinium are the spins alone, without the orbital moment, which opposes the spin and is usually as large or larger. The real moments on protactinium, and their order, may be quite different, or they may vanish.", "Thorium and protactinium have no stable isotopes, so this crystal is radioactive.", "r²SCAN can give a metal moments that are too large, or that the real one lacks, and can choose the wrong order."], "caution": "Some of these results are doubtful; see the notes after them.", "structure": {"cell": {"a": 3.894, "c": 9.544}, "sites": [["Th", "1a", 0, 0, 0], ["Pa", "2d", "1/3", "2/3", 0.336], ["O", "2c", 0, 0, 0.2564], ["O", "2d", "1/3", "2/3", 0.0883], ["O", "2d", "1/3", "2/3", 0.5804]], "relaxed_in": "r²SCAN", "before_relaxation": {"source": "a calculated one from the Alexandria database", "space_group": "P-3m1", "cell": {"a": 3.905, "c": 9.577}, "sites": [["Th", "1a", 0, 0, 0], ["Pa", "2d", "1/3", "2/3", 0.3361], ["O", "2c", 0, 0, 0.2563], ["O", "2d", "1/3", "2/3", 0.0884], ["O", "2d", "1/3", "2/3", 0.5807]]}}, "values": {"formation_energy_eV_per_atom": -3.939, "energy_above_hull_meV_per_atom": 15, "cohesive_energy_eV_per_atom": 7.91, "band_gap_eV": 0.0, "states_at_fermi_level_per_eV_per_atom": 0.26, "unenhanced_sommerfeld_coefficient_mJ_per_K2_per_mol_of_atoms": 0.62, "density_g_per_cm3": 10.47, "volume_Å3_per_atom": 13.92, "magnetic_order": "ferromagnetic", "kind_of_order_is_decided_in_this_method": false, "net_moment_μB_per_formula_unit": 2.0, "formation_energy_with_spin_orbit_eV_per_atom": -3.949, "band_gap_with_spin_orbit_eV": 0.0, "states_at_fermi_level_with_spin_orbit_per_eV_per_atom": 0.61, "dimensions_of_bonding": 3, "is_polar": false, "nearest_neighbours_Å": {"Pa–O": 2.33, "Th–O": 2.4}, "neighbours": {"Th": "8 O (6 at 2.40 and 2 at 2.45 Å) [ThO₈ cube]", "Pa": "8 O at 2.33 to 2.39 Å [PaO₈ cube]", "O1": "3 Pa at 2.37 Å and 1 Th at 2.45 Å", "O2": "1 Pa at 2.36 Å and 3 Th at 2.40 Å", "O3": "4 Pa (1 at 2.33 and 3 at 2.39 Å)"}, "shortest_distances_of_other_pairs_Å": {"Pa–Pa": 3.85, "Th–Th": 3.89, "Th–Pa": 3.92}, "lowest_mixture_of_other_formulas": [{"formula": "PaO2", "space_group": "Fm-3m", "share_of_atoms": 0.667, "formation_energy_eV_per_atom": -3.833, "structure_is_from": "the Materials Project"}, {"formula": "ThO2", "space_group": "Fm-3m", "share_of_atoms": 0.333, "formation_energy_eV_per_atom": -4.194, "structure_is_from": "the Materials Project"}], "energy_above_that_mixture_meV_per_atom": 15}, "notes_on_the_results": {"notes": ["Through its 8 O, Th shares edges with 6 Th and 6 Pa. Through its 8 O, Pa shares edges with 3 Th and 9 Pa.", "The magnetic order is undecided, since the lowest states are too close to rank with confidence.", "Its electrons could fill whole bands, but these overlap the next by at least 0.84 eV. r²SCAN puts the filled 5f levels of protactinium too high and the empty ones too low, which can close a gap, and then makes its magnetic order unreliable. Such salts are usually insulators, so the real crystal may well have a gap.", "Spin–orbit coupling's change in the states at the Fermi level is so large that it may come from a sharp peak in the density of states, and is then unreliable."]}, "run_times": {"relaxation_and_ground_state": ["The learned potential PET-MAD, first guess at the structure, which DFT may not use (9 atoms): 12 s on 4 vCPUs (AMD EPYC).", "r²SCAN single point, 5 runs (9 atoms): from 10 s (243 k-points, light settings) to 28 s (576 k-points, spin-polarised, light settings) on 4 vCPUs (Intel Xeon), summing to 81 s.", "r²SCAN single point, 10 runs (spin-polarised): from 15 s (18 atoms, 144 k-points, light settings) to 3.6 min (36 atoms, 384 k-points) on 16 vCPUs (Intel Xeon), summing to 7.8 min.", "r²SCAN relaxation (9 atoms, 400 k-points, spin-polarised, 7 steps): 84 s on 16 vCPUs (Intel Xeon).", "r²SCAN single point (9 atoms, 243 k-points, spin-polarised, light settings): 72 s on 4 vCPUs (Intel Xeon).", "r²SCAN single point (18 atoms, 144 k-points, spin-polarised, light settings): 16 s on 16 vCPUs (Intel Xeon).", "r²SCAN relaxation (36 atoms, 96 k-points, spin-polarised, 6 steps): 3.3 min on 16 vCPUs (Intel Xeon).", "r²SCAN single point with band energies, 3 runs (9 atoms, 1,536 k-points, spin-polarised): from 33 s (bands at 36 k-points) to 45 s (bands at 59 k-points) on 16 vCPUs (Intel Xeon), summing to 2.0 min.", "r²SCAN single point with density of states (9 atoms, 144 k-points, 1,152-point k-mesh for the density of states, spin-polarised): 17 s on 16 vCPUs (Intel Xeon).", "r²SCAN+SOC single point with density of states (9 atoms, 144 k-points, 1,152-point k-mesh for the density of states): 27 s on 16 vCPUs (Intel Xeon).", "Together these used 4.3 vCPU-hours."]}}